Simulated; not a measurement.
{"material": "Hf0.5Zr0.5O2 with Y on 3.12% of the cation sites and P on 3.12% of the cation sites, stress-free", "wanted": "its permittivity, stiffness and piezoelectric constants", "series": ["Hf0.5Zr0.5O2 with 1 Y on cation sites and 1 X on cation sites, in a cell of 32 formula units, stress-free: the element X changes", "Hf0.5Zr0.5O2 with 1 X on cation sites and 1 P on cation sites, in a cell of 32 formula units, stress-free: the element X changes", "Fluorite oxides with 1 Y on cation sites and 1 P on cation sites, in a cell of 32 formula units, stress-free: the host changes", "Hf0.5Zr0.5O2 with n Y on cation sites and n P on cation sites, in a cell of 32 formula units, stress-free: the number n changes"], "method": "Plane-wave PAW DFT in our DFT code, at 0 K, in a neutral periodic cell of 32 formula units, Hf15Zr15YPO64, with a smooth cutoff centred at 570 eV (510 in HSE06). Structures were searched with the learned potential PET-MAD, and relaxed on the forces of r²SCAN+rVV10. The cations are in one fixed quasi-random arrangement. The search for the tetragonal phase leans against forms in which Hf and Zr lose their eighth bond, so such a form can lie lower. The cell's edges are relaxed and its angles held, but for the monoclinic one. Values in r²SCAN, PBEsol, LDA and HSE06 are each relaxed again in that functional, on its own lattice. Gaps are between the last filled and the first empty level on four k-points that include Γ, after a search for lower electronic states. Optical permittivities and Born charges are by perturbation theory, on k-points that our DFT code refines. The ions' harmonic response, the stiffness and the Berry phases are by finite differences on the k-point (¼, ¼, ¼), and in HSE06 on those four points.", "definitions": "Permittivities are relative and at fixed strain, stiffnesses are at fixed field, and piezoelectric constants are the proper ones. All are those of one domain, with no part from moving walls, hopping defects or a change of phase. Axes 1, 2 and 3 are x, y and z, which lie along or near each cell's a, b and c. In the polar phase a is the long axis, and c points along the polarisation as counted from the fluorite structure. The tetragonal phase has a cell like the fluorite's, and its fourfold axis is that of its largest shift, which is usually a. d33f is along c, with the plane across it clamped. A mean is a third of the trace. The effective polar frequency is that at which one vibration with all the Born charges' strength would give the ions' part of the permittivity. The shifts are means along axis 3, for a field or a strain along it, and linearity is tested only there. Coordinations are Hoppe's effective ones.", "known_errors": ["Mean errors of r²SCAN+rVV10 against measurements at room temperature, with marks that were set beforehand: monoclinic and polar fluorites' static permittivity, 17% on 4 values (mark 25%); bulk yttria-stabilised zirconia's static permittivity, 21% on 4 values (mark 20%) and 44% on 1 change with doping, which misses; doped tetragonal and cubic films' static permittivity, 41% on 6 values (mark 25%), which misses; yttria-stabilised zirconia's optical permittivity, 9% on 1 value (mark 10%).", "For HfO2 and its alloys alone, the sizes were off by these amounts: static permittivity −31 to +145% (8 values).", "For ZrO2 and its alloys alone, the sizes were off by these amounts: static permittivity −11 to +27% (6 values); optical permittivity +9% (1 value).", "Laboratories differ by up to about half on these permittivities. Stiffnesses, piezoelectric constants, strained films and uncompensated vacancies weren't checked against measurements.", "Against denser k-meshes, in one or two doped cells, the semilocal permittivities, stiffnesses and e33 moved by 0.2% at most, and the shears' e by under 2%, but the one k-point splits tetragonal HfO2's two equal principal values by up to 6%.", "In 16 polar cells VASP, along our DFT code's patterns of shifts, differed on average by 2.9% in the ions' part of ε33, 3.7% in e33 and 0.6% in C33.", "In 3 doped hafnias, the standard deviation between two or three quasi-random arrangements was 0 to 2% in the monoclinic phase's mean static permittivity, 1 to 5% in the polar one's, 18 to 39% in the tetragonal one's and 7 to 43% in e33.", "In 5 doped zirconias, the standard deviation between two or three quasi-random arrangements was 0 to 1% in the monoclinic phase's mean static permittivity, 1 to 10% in the polar one's, 2 to 7% in the tetragonal one's and 3 to 32% in e33."], "doubts": ["Some of these results are doubtful; see the notes after them."], "phases": {"polar orthorhombic (Pca2₁)": {"mean_static_permittivity": {"r²SCAN+rVV10": 23.1, "r²SCAN": 24.0, "PBEsol": 24.5, "LDA": 23.0, "HSE06": 23.2}, "static_permittivity_11_22_33": {"r²SCAN+rVV10": [20.0, 24.3, 25.1], "r²SCAN": [20.5, 25.4, 26.2], "PBEsol": [21.3, 26.2, 26.1], "LDA": [20.1, 24.5, 24.2], "HSE06": [19.8, 24.4, 25.6]}, "mean_optical_permittivity": {"r²SCAN+rVV10": 4.79, "r²SCAN": 4.77, "PBEsol": 5.22, "LDA": 5.22, "HSE06": 4.46}, "e33_C_per_m2": {"r²SCAN+rVV10": -1.33, "r²SCAN": -1.22, "PBEsol": -1.23, "LDA": -1.42, "HSE06": -1.21}, "e31_C_per_m2": {"r²SCAN+rVV10": -1.62, "r²SCAN": -1.92, "PBEsol": -1.57, "LDA": -1.25, "HSE06": -2.01}, "e32_C_per_m2": {"r²SCAN+rVV10": -1.55, "r²SCAN": -1.6, "PBEsol": -1.5, "LDA": -1.44, "HSE06": -1.59}, "e15_C_per_m2": {"r²SCAN+rVV10": -0.18, "r²SCAN": -0.24, "PBEsol": -0.18, "LDA": -0.1, "HSE06": -0.26}, "e24_C_per_m2": {"r²SCAN+rVV10": 0.67, "r²SCAN": 0.65, "PBEsol": 0.71, "LDA": 0.75, "HSE06": 0.55}, "d33_pm_per_V": {"r²SCAN+rVV10": -1.9, "r²SCAN": -1.3, "PBEsol": -1.6, "LDA": -2.5, "HSE06": -1.2}, "d31_pm_per_V": {"r²SCAN+rVV10": -3.1, "r²SCAN": -4.6, "PBEsol": -3.2, "LDA": -1.6, "HSE06": -5.2}, "d32_pm_per_V": {"r²SCAN+rVV10": -2.4, "r²SCAN": -2.4, "PBEsol": -2.5, "LDA": -2.3, "HSE06": -2.2}, "d15_pm_per_V": {"r²SCAN+rVV10": -2.2, "r²SCAN": -3.3, "PBEsol": -2.3, "LDA": -1.2, "HSE06": -3.7}, "d24_pm_per_V": {"r²SCAN+rVV10": 7.9, "r²SCAN": 7.8, "PBEsol": 9.1, "LDA": 9.0, "HSE06": 6.5}, "d33f_pm_per_V": {"r²SCAN+rVV10": -3.73, "r²SCAN": -3.44, "PBEsol": -3.58, "LDA": -3.96, "HSE06": -3.33}, "C11_C22_C33_GPa": {"r²SCAN+rVV10": [349, 369, 363], "r²SCAN": [325, 366, 363], "PBEsol": [336, 353, 349], "LDA": [372, 372, 363], "HSE06": [319, 373, 370]}, "C23_C13_C12_GPa": {"r²SCAN+rVV10": [133, 114, 138], "r²SCAN": [131, 105, 127], "PBEsol": [130, 113, 134], "LDA": [138, 129, 153], "HSE06": [132, 100, 123]}, "C44_C55_C66_GPa": {"r²SCAN+rVV10": [86, 81, 118], "r²SCAN": [84, 74, 112], "PBEsol": [80, 76, 111], "LDA": [85, 85, 121], "HSE06": [87, 71, 111]}, "Hill_bulk_and_shear_moduli_GPa": {"r²SCAN+rVV10": [205, 102], "r²SCAN": [197, 98], "PBEsol": [199, 96], "LDA": [216, 103], "HSE06": [195, 99]}, "gap_eV": {"r²SCAN+rVV10": 4.35, "r²SCAN": 4.36, "PBEsol": 3.83, "LDA": 3.83, "HSE06": 5.53}, "lattice_constants_A": {"r²SCAN+rVV10": [5.266, 5.047, 5.083], "r²SCAN": [5.284, 5.058, 5.099], "PBEsol": [5.257, 5.041, 5.076], "LDA": [5.21, 5.003, 5.034], "HSE06": [5.274, 5.054, 5.093]}, "what_explains_them_in_r²SCAN+rVV10": {"volume_per_cation_site_A3": 33.77, "density_g_per_cm3": 7.974, "by_element": {"Y": {"coordination": 6.7, "bond_A": 2.265, "bader_charge_e": 2.25, "mean_born_charge_e": 3.99, "shift_against_O_pm_per_MV_per_cm": 0.97, "shift_against_O_pm_per_percent_of_strain": -1.6}, "Hf": {"coordination": 6.6, "bond_A": 2.124, "bader_charge_e": 2.73, "mean_born_charge_e": 5.23, "shift_against_O_pm_per_MV_per_cm": 0.85, "shift_against_O_pm_per_percent_of_strain": -1.05}, "Zr": {"coordination": 6.6, "bond_A": 2.141, "bader_charge_e": 2.69, "mean_born_charge_e": 5.32, "shift_against_O_pm_per_MV_per_cm": 0.9, "shift_against_O_pm_per_percent_of_strain": -0.91}, "P": {"coordination": 4.0, "bond_A": 1.568, "bader_charge_e": 3.83, "mean_born_charge_e": 4.12, "shift_against_O_pm_per_MV_per_cm": -0.38, "shift_against_O_pm_per_percent_of_strain": -0.99}, "O": {"coordination": 3.2, "bond_A": 2.097, "bader_charge_e": -1.37, "mean_born_charge_e": -2.6}}, "largest_shear_stress_that_the_held_shape_leaves_GPa": 1.9, "anions'_mean_polar_shift_A": 0.258, "effective_polar_frequency_per_cm": 304, "ions'_part_of_the_permittivity_33": {"linear": 20.3, "between fields of ±1 MV/cm": 20.3}, "with_the_ions_clamped": {"e33_C_per_m2": 0.58, "C33_GPa": 432}, "ions'_part_of_e33_C_per_m2": {"linear": -1.91, "between strains of ±0.5%": -1.91}}}, "tetragonal (P4₂/nmc)": {"mean_static_permittivity": {"r²SCAN+rVV10": 47.7, "r²SCAN": 41.5, "PBEsol": 51.1, "LDA": 39.9, "HSE06": 77.9}, "static_permittivity's_principal_values": {"r²SCAN+rVV10": [22.2, 53.2, 67.8], "r²SCAN": [21.9, 48.3, 54.3], "PBEsol": [24.7, 57.2, 71.3], "LDA": [25.9, 45.4, 48.5], "HSE06": [23.6, 54.6, 155.5]}, "mean_optical_permittivity": {"r²SCAN+rVV10": 4.84, "r²SCAN": 4.8, "PBEsol": 5.27, "LDA": 5.3, "HSE06": 4.51}, "Hill_bulk_and_shear_moduli_GPa": {"r²SCAN+rVV10": [186, 47]}, "gap_eV": {"r²SCAN+rVV10": 4.74, "r²SCAN": 4.73, "PBEsol": 4.2, "LDA": 4.17, "HSE06": 5.93}, "lattice_constants_A": {"r²SCAN+rVV10": [5.186, 5.075, 5.07], "r²SCAN": [5.216, 5.086, 5.085], "PBEsol": [5.169, 5.069, 5.063], "LDA": [5.098, 5.032, 5.023], "HSE06": [5.193, 5.078, 5.074]}, "share_of_Hf_and_Zr_with_eight_bonds_of_those_that_vacancies_allow": {"r²SCAN+rVV10": 0.93, "r²SCAN": 0.7, "PBEsol": 0.97, "LDA": 1.0, "HSE06": 0.87}, "what_explains_them_in_r²SCAN+rVV10": {"volume_per_cation_site_A3": 33.36, "density_g_per_cm3": 8.074, "by_element": {"Y": {"coordination": 7.8, "bond_A": 2.307, "bader_charge_e": 2.26, "mean_born_charge_e": 3.97, "shift_against_O_pm_per_MV_per_cm": 4.29}, "Hf": {"coordination": 6.5, "bond_A": 2.133, "bader_charge_e": 2.74, "mean_born_charge_e": 5.32, "shift_against_O_pm_per_MV_per_cm": 3.45}, "Zr": {"coordination": 6.6, "bond_A": 2.144, "bader_charge_e": 2.7, "mean_born_charge_e": 5.37, "shift_against_O_pm_per_MV_per_cm": 2.84}, "P": {"coordination": 4.0, "bond_A": 1.564, "bader_charge_e": 3.86, "mean_born_charge_e": 4.08, "shift_against_O_pm_per_MV_per_cm": -2.31}, "O": {"coordination": 3.2, "bond_A": 2.106, "bader_charge_e": -1.37, "mean_born_charge_e": -2.63}}, "largest_shear_stress_that_the_held_shape_leaves_GPa": 0.2, "anions'_mean_tetragonal_shift_along_a_b_c_A": [0.26, 0.08, 0.04], "effective_polar_frequency_per_cm": 200, "ions'_part_of_the_permittivity_33": {"linear": 59.6, "between fields of ±1 MV/cm": 72.3}}}, "monoclinic (P2₁/c)": {"mean_static_permittivity": {"r²SCAN+rVV10": 18.6, "r²SCAN": 19.1, "PBEsol": 19.5, "LDA": 18.4, "HSE06": 18.5}, "static_permittivity's_principal_values": {"r²SCAN+rVV10": [15.6, 19.4, 20.7], "r²SCAN": [16.2, 19.9, 21.2], "PBEsol": [16.5, 20.4, 21.8], "LDA": [15.5, 19.2, 20.6], "HSE06": [15.8, 19.1, 20.5]}, "mean_optical_permittivity": {"r²SCAN+rVV10": 4.64, "r²SCAN": 4.6, "PBEsol": 5.03, "LDA": 5.04, "HSE06": 4.3}, "Hill_bulk_and_shear_moduli_GPa": {"r²SCAN+rVV10": [180, 89]}, "gap_eV": {"r²SCAN+rVV10": 4.28, "r²SCAN": 4.3, "PBEsol": 3.74, "LDA": 3.72, "HSE06": 5.47}, "lattice_constants_A": {"r²SCAN+rVV10": [5.313, 5.139, 5.18], "r²SCAN": [5.341, 5.16, 5.18], "PBEsol": [5.312, 5.138, 5.171], "LDA": [5.257, 5.091, 5.137], "HSE06": [5.337, 5.164, 5.167]}, "what_explains_them_in_r²SCAN+rVV10": {"angles_deg": [90.0, 90.0, 98.7], "volume_per_cation_site_A3": 34.95, "density_g_per_cm3": 7.705, "by_element": {"Y": {"coordination": 6.7, "bond_A": 2.249, "bader_charge_e": 2.24, "mean_born_charge_e": 3.94, "shift_against_O_pm_per_MV_per_cm": 0.58}, "Hf": {"coordination": 6.6, "bond_A": 2.124, "bader_charge_e": 2.72, "mean_born_charge_e": 5.21, "shift_against_O_pm_per_MV_per_cm": 0.6}, "Zr": {"coordination": 6.6, "bond_A": 2.135, "bader_charge_e": 2.68, "mean_born_charge_e": 5.22, "shift_against_O_pm_per_MV_per_cm": 0.57}, "P": {"coordination": 4.0, "bond_A": 1.56, "bader_charge_e": 3.85, "mean_born_charge_e": 4.14, "shift_against_O_pm_per_MV_per_cm": -0.25}, "O": {"coordination": 3.2, "bond_A": 2.095, "bader_charge_e": -1.36, "mean_born_charge_e": -2.57}}, "largest_shear_stress_that_the_held_shape_leaves_GPa": 1.5, "effective_polar_frequency_per_cm": 343, "ions'_part_of_the_permittivity_33": {"linear": 14.7, "between fields of ±1 MV/cm": 14.7}}}}, "changes": {"from": "Hf0.5Zr0.5O2, stress-free", "the polar phase's mean static permittivity": {"r²SCAN+rVV10": 0.2, "r²SCAN": 0.4, "PBEsol": 0.3, "LDA": 0.3, "HSE06": 0.5, "methods_agree_on_the_sign": "too close to tell"}, "the polar phase's e33, in C/m²": {"r²SCAN+rVV10": 0.19, "r²SCAN": 0.15, "PBEsol": 0.21, "LDA": 0.19, "HSE06": 0.14, "methods_agree_on_the_sign": "yes"}, "the polar phase's d33 with its plane clamped, in pm/V": {"r²SCAN+rVV10": 0.15, "r²SCAN": 0.04, "PBEsol": 0.24, "LDA": 0.2, "HSE06": -0.01, "methods_agree_on_the_sign": "too close to tell"}, "the tetragonal phase's mean static permittivity": {"r²SCAN+rVV10": -12.5, "r²SCAN": -35.8, "PBEsol": -12.3, "LDA": -6.3, "HSE06": 15.0, "methods_agree_on_the_sign": "no"}, "the monoclinic phase's mean static permittivity": {"r²SCAN+rVV10": 0.1, "r²SCAN": 0.3, "PBEsol": 0.1, "LDA": -0.1, "HSE06": 0.4, "methods_agree_on_the_sign": "too close to tell"}}, "r²SCAN+rVV10_structure_of_the_polar_phase": {"cell_A": [[10.531, 0.0, 0.0], [0.0, 10.094, 0.0], [0.0, 0.0, 10.166]], "fractional_positions": {"Y": "0.9876 0.9906 0.9969", "Hf": "0.9820 0.9895 0.5014; 0.0133 0.7567 0.2475; 0.9922 0.4830 0.4978; 0.0170 0.2530 0.7507; 0.7289 0.7704 0.4928; 0.7449 0.2623 0.5118; 0.5089 0.7552 0.7458; 0.5152 0.7601 0.2483; 0.4820 0.4868 0.0064; 0.4762 0.5026 0.4941; 0.5166 0.2545 0.7628; 0.2658 0.9876 0.2490; 0.2300 0.7518 0.9992; 0.2314 0.7593 0.4967; 0.2331 0.2557 0.0049", "Zr": "0.0173 0.7563 0.7450; 0.9797 0.4757 0.9984; 0.0162 0.2539 0.2514; 0.7671 0.9857 0.7507; 0.7638 0.9975 0.2496; 0.7373 0.7552 0.0069; 0.7658 0.4922 0.2554; 0.7342 0.2599 0.0030; 0.4872 0.9891 0.0028; 0.4863 0.9994 0.5056; 0.5186 0.2593 0.2606; 0.2642 0.9868 0.7559; 0.2686 0.4860 0.7524; 0.2622 0.4904 0.2484; 0.2382 0.2511 0.4988", "P": "0.7685 0.5421 0.7107", "O": "0.8648 0.8353 0.8686; 0.8801 0.8478 0.6192; 0.8641 0.8572 0.3729; 0.8764 0.8452 0.1280; 0.8995 0.5542 0.7859; 0.8102 0.5922 0.5696; 0.9328 0.5915 0.3260; 0.8142 0.5811 0.0630; 0.8842 0.3200 0.8888; 0.9052 0.3416 0.6116; 0.8646 0.3581 0.3767; 0.8825 0.3571 0.1328; 0.9354 0.0750 0.7959; 0.8143 0.0839 0.5646; 0.9343 0.0887 0.3239; 0.8128 0.0915 0.0776; 0.6148 0.8742 0.8747; 0.6304 0.8963 0.6239; 0.6129 0.8963 0.3750; 0.6330 0.8904 0.1266; 0.6865 0.6423 0.7883; 0.5647 0.6640 0.5632; 0.6825 0.6632 0.3192; 0.5677 0.6553 0.0707; 0.6000 0.3729 0.8985; 0.6881 0.4176 0.6732; 0.6193 0.3975 0.4007; 0.6306 0.3942 0.1410; 0.6801 0.1462 0.8305; 0.5744 0.1732 0.5811; 0.6845 0.1631 0.3329; 0.5663 0.1515 0.0874; 0.3645 0.8488 0.8746; 0.3828 0.8560 0.6245; 0.3652 0.8561 0.3757; 0.3855 0.8530 0.1250; 0.4343 0.5896 0.8257; 0.3148 0.5956 0.5726; 0.4314 0.5916 0.3166; 0.3139 0.5866 0.0698; 0.3612 0.3508 0.8765; 0.4057 0.3665 0.6300; 0.3652 0.3603 0.3778; 0.3820 0.3510 0.1285; 0.4328 0.0874 0.8260; 0.3243 0.0939 0.5822; 0.4303 0.0930 0.3301; 0.3170 0.0855 0.0727; 0.1220 0.8810 0.8697; 0.1312 0.8879 0.6249; 0.1133 0.8924 0.3751; 0.1398 0.8822 0.1290; 0.1692 0.6453 0.8236; 0.0658 0.6536 0.5705; 0.1812 0.6576 0.3217; 0.0600 0.6547 0.0663; 0.1181 0.3906 0.8734; 0.1455 0.3863 0.6237; 0.1164 0.3908 0.3751; 0.1315 0.3966 0.1242; 0.1795 0.1505 0.8315; 0.0754 0.1494 0.5691; 0.1863 0.1560 0.3225; 0.0727 0.1646 0.0811"}}, "notes_on_the_results": {"doubts": ["In r²SCAN the tetragonal cell has distorted with the cell's own period, and only 70% of the Hf and Zr that could have eight bonds keep them. That can halve its permittivity. The other methods are in a less distorted form.", "The tetragonal phase's ions don't respond linearly to fields of ±1 MV/cm in r²SCAN+rVV10, so its linear values may hold only for much smaller ones.", "The methods disagree widely on the tetragonal phase's mean static permittivity: from 39.9 to 77.9."]}, "run_times": ["one phase's search with PET-MAD, and its r²SCAN+rVV10 relaxations in our DFT code, 6 runs (96 atoms): 155 to 1,150 s each on 8 vCPUs (Intel Xeon).", "r²SCAN+rVV10 relaxations and responses to fields and strains, for 3 phases, in our DFT code (96 atoms): 4,098 s on 16 vCPUs (Intel Xeon).", "the phases relaxed again in r²SCAN, in our DFT code, with steps from PET-MAD (96 atoms): 445 s on 8 vCPUs (Intel Xeon).", "r²SCAN relaxations and responses to fields and strains, for 3 phases, in our DFT code (96 atoms): 4,753 s on 16 vCPUs (Intel Xeon).", "the phases relaxed again in PBEsol, in our DFT code, with steps from PET-MAD (96 atoms): 184 s on 8 vCPUs (Intel Xeon).", "PBEsol relaxations and responses to fields and strains, for 3 phases, in our DFT code (96 atoms): 2,054 s on 16 vCPUs (Intel Xeon).", "the phases relaxed again in LDA, in our DFT code, with steps from PET-MAD (96 atoms): 251 s on 8 vCPUs (Intel Xeon).", "LDA relaxations and responses to fields and strains, for 3 phases, in our DFT code (96 atoms): 1,834 s on 16 vCPUs (Intel Xeon).", "HSE06 relaxations and responses to fields and strains, for 3 phases, in our DFT code (96 atoms): 481 s on one H100."]}